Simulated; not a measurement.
{"formula": "Tl2ScCl5", "space_group": "Cmcm", "property": "orbital make-up of the electronic states", "method": {"name": "r²SCAN+rVV10, with Löwdin's projections of the states", "program": "our DFT code", "known_error": "In our tests on 61 crystals, our DFT code and VASP agreed within 0.05 eV on a centre and 1 point on a share nine times in ten, but another choice of orbitals often changes a share by 10 to 60% of itself, and typically moves a centre by 0.1 eV, or by 0.3 for an early metal's d and 0.7 for a metal's p."}, "notes": ["Our DFT code projects the states on free atoms' orbitals, made orthogonal by Löwdin's method, and our own script averages over energy, so counts and shares are approximate.", "A shell's centre is the mean energy of the middle 80% of its filled states, over all its element's atoms, and its marks are the means around their 10% and 90% points. Its count includes its share of the bonds, so a formally empty shell has one too.", "Energies are from the valence-band top, and states are counted down to −17 eV. A shell may have gaps between its marks, so its centre is a mean and needn't be a level. Weight in a distant band can pull a mark far out, and the centre too.", "The shares of the highest filled and the lowest empty state are means over any states that are degenerate with them. Those within 0.3 eV can differ, since a flatter band nearby can outweigh that state.", "The rest of the states lies in shells that aren't named, such as most elements' outer s, or in no orbital, as between the atoms. Most metals' empty p shells aren't projected on, so their neighbours' counts and shares take in part of that weight.", "The d shell of Sc is wide enough to take in part of the neighbours' states, so its weight in the filled states can be too high.", "These states are calculated without spin–orbit coupling, which would split Tl 6p.", "The remaining notes are on the crystal's structure and ground state.", "The gap of a halide in r²SCAN+rVV10 is typically 25 to 35% too narrow, by our tests."], "values": {"filled_shells": {"Tl 6s": {"electrons_per_atom": 1.9, "centre_eV": -3.27, "lower_mark_eV": -4.8, "upper_mark_eV": -0.5}, "Tl 6p": {"electrons_per_atom": 0.7, "centre_eV": null, "lower_mark_eV": null, "upper_mark_eV": -1.2}, "Sc 3d": {"electrons_per_atom": 1.5, "centre_eV": null, "lower_mark_eV": null, "upper_mark_eV": -1.6}, "Cl 3p": {"electrons_per_atom": 5.5, "centre_eV": -2.13, "lower_mark_eV": -3.7, "upper_mark_eV": -1.0}}, "shares_within_0.3_eV_of_the_valence_band_top_percent": {"Cl 3p": 65, "Tl 6s": 32, "Tl 6p": 2, "Sc 3d": 1, "the rest": 1}, "shares_within_0.3_eV_of_the_conduction_band_bottom_percent": {"Sc 3d": 82, "Tl 6p": 9, "Cl 3p": 6, "the rest": 3}, "shares_of_the_highest_filled_state_percent": {"Cl 3p": 66, "Tl 6s": 33, "Sc 3d": 1, "Tl 6p": 1}, "shares_of_the_lowest_empty_state_percent": {"Sc 3d": 89, "Cl 3p": 4, "Tl 6p": 4, "the rest": 2}}, "structure": {"cell": {"a": 5.137, "b": 16.637, "c": 12.522}, "sites": [["Tl", "8f", 0, 0.139, 0.097], ["Sc", "4c", 0, 0.8397, 0.25], ["Cl", "4c", 0, 0.3244, 0.25], ["Cl", "8f", 0, 0.0563, 0.6148], ["Cl", "8f", 0, 0.2628, 0.6032]], "relaxed_in": "r²SCAN+rVV10", "starting_structure": "a calculated one from the Alexandria database"}, "ground_state": {"method": "r²SCAN+rVV10", "program": "our DFT code", "energy_above_hull_meV_per_atom": 99, "magnetic_order": "none"}, "notes_on_the_results": {"notes": ["Part of Tl 6p lies far down, among the s bands, which pull its lower mark down to −14.5 eV, and can pull its centre too, which comes out at −4.69 eV, so neither is given as a value.", "Part of Sc 3d lies far down, among the s bands, which pull its lower mark down to −11.4 eV, and can pull its centre too, which comes out at −3.21 eV, so neither is given as a value."]}, "run_times": {"this_property": ["Our DFT code, r²SCAN+rVV10 single point with density of states (16 atoms, 75 k-points, 720-point k-mesh for the density of states): 45 s on 16 vCPUs (Intel Xeon)."]}}